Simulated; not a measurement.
{"formula": "NaCl", "space_group": "Fm-3m", "property": "relaxed structure and ground state", "method": {"name": "PBE+D3", "program": "dft", "in_general": "The crystal is relaxed with density functional theory in a plane-wave PAW code, using PBE+D3, with spin. That is PBE, a GGA functional, with the D3(BJ) correction for dispersion forces. DFT starts from a learned potential's guess (PET-MAD or PET-OMat) where that lies near the starting structure, and from the starting structure too where the guess goes far. A few collinear magnetic orders are tried wherever a moment survives, and the relaxation keeps the starting symmetry unless such an order lowers it. All this is at 0 K, for perfectly ordered crystals, without zero-point energy, spin–orbit coupling or a Hubbard U."}, "values": {"volume_Å3_per_atom": 21.7, "density_g_per_cm3": 2.24, "formation_energy_eV_per_atom": -1.975, "band_gap_eV": 5.24, "least_direct_gap_eV": 5.24, "magnetic_order": "none"}, "structure": {"cell": {"a": 5.578}, "sites": [["Na", "4a", 0, 0, 0], ["Cl", "4b", 0.5, 0.5, 0.5]], "relaxed_in": "PBE+D3", "starting_structure": "a measured one from the Crystallography Open Database", "before_relaxation": {"space_group": "Fm-3m", "cell": {"a": 5.639}, "sites": [["Na", "4a", 0, 0, 0], ["Cl", "4b", 0.5, 0.5, 0.5]]}}, "measured": ["Measured at 295 K: a = 5.639 Å (Jürgens et al., Inorganic Chemistry, 2000; COD 4300180). The relaxed volume is 3.2% smaller."], "notes_on_the_results": {"notes": ["Relaxed NaCl: space group Fm-3m, 2 atoms in the primitive cell, 21.70 Å³ per atom, 2.24 g/cm³", "Neighbours: Na has 6 Cl at 2.79 Å [NaCl₆ octahedron]. Cl has 6 Na at 2.79 Å. The shortest Na–Na distance is 3.94 Å.", "Formation energy: −1.975 eV per atom, from bcc Na (space group Im-3m) and Cl₂ molecules.", "Magnetism: no moments survive from a start with parallel spins.", "Band gap (PBE+D3): 5.24 eV, direct, at Γ."]}, "run_times": {"this_calculation": ["PBE+D3 single point, 2 runs (2 atoms): 1 s (6×6×6 k-mesh, spin-polarised) and 1 s (1,024 k-points) on 4 vCPUs (Intel Xeon).", "PBE+D3 relaxation (2 atoms, 6×6×6 k-mesh, 4 steps): 1 s on 4 vCPUs (Intel Xeon).", "PBE+D3 single point with band energies, 2 runs (2 atoms, 6×6×6 k-mesh): 2 s (bands at 68 k-points) and 2 s (bands at 2 k-points) on 4 vCPUs (Intel Xeon).", "s-dftd3, D3 dispersion energies at several volumes (2 atoms): 1 s on 4 vCPUs (AMD EPYC).", "Together these used 32 vCPU-seconds."]}}